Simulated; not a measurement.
{"formula": "TaIrSi", "space_group": "P2_1/m", "property": "relaxed structure and formation energy", "method": {"name": "r²SCAN", "program": "dft", "known_error": "On alloys and other crystals with few anions or none in our tests, it missed measured formation enthalpies by 0.05 eV per atom and volumes by 1.5% on average. Its competing phases and elements may have used any of our builds. Put on one zero, their energies agreed within 0.13 meV per atom in nine of ten, but about one magnetic run in fifty ended in another state."}, "notes": ["A learned potential took the relaxation's first steps, and DFT finished it. No distortion of lower symmetry was looked for, except any that an order of spins or orbitals brings, so the crystal may be unstable against one.", "The values with spin–orbit coupling rest on a further run, with no atom moved. All the others leave it out.", "The hull is built from a list of measured and predicted phases of these elements, in the same method. Most of those were relaxed by a learned potential and then loosely by DFT, which in a few left the potential's cell as it was.", "In our tests the cohesive energies of 22 transition metals missed by 0.4 eV per atom on average, and a compound carries its elements' errors in proportion.", "The states at the Fermi level are averaged over about 0.1 eV.", "A label such as Ta1 counts that element's sites, in the structure's order.", "The formation energy is relative to bcc Ta, fcc Ir and diamond Si."], "structure": {"cell": {"a": 6.389, "b": 3.793, "c": 10.939, "beta": 90.59}, "sites": [["Ta", "2e", 0.0183, 0.25, 0.2094], ["Ta", "2e", 0.5293, 0.25, 0.1155], ["Ta", "2e", 0.6496, 0.25, 0.4236], ["Ir", "2e", 0.0176, 0.25, 0.593], ["Ir", "2e", 0.1459, 0.25, 0.9577], ["Ir", "2e", 0.6351, 0.25, 0.7076], ["Si", "2e", 0.2373, 0.25, 0.4158], ["Si", "2e", 0.2731, 0.25, 0.7506], ["Si", "2e", 0.7626, 0.25, 0.9153]], "relaxed_in": "r²SCAN", "before_relaxation": {"source": "a calculated one from the Alexandria database", "space_group": "P2_1/m", "cell": {"a": 6.428, "b": 3.821, "c": 10.997, "beta": 90.58}, "sites": [["Ta", "2e", 0.0183, 0.25, 0.21], ["Ta", "2e", 0.5301, 0.25, 0.1159], ["Ta", "2e", 0.6515, 0.25, 0.4228], ["Ir", "2e", 0.018, 0.25, 0.5924], ["Ir", "2e", 0.1472, 0.25, 0.9587], ["Ir", "2e", 0.6348, 0.25, 0.7073], ["Si", "2e", 0.2393, 0.25, 0.4154], ["Si", "2e", 0.2725, 0.25, 0.751], ["Si", "2e", 0.7622, 0.25, 0.915]]}}, "values": {"formation_energy_eV_per_atom": -0.833, "energy_above_hull_meV_per_atom": 47, "cohesive_energy_eV_per_atom": 7.42, "band_gap_eV": 0.0, "states_at_fermi_level_per_eV_per_atom": 0.32, "unenhanced_sommerfeld_coefficient_mJ_per_K2_per_mol_of_atoms": 0.74, "density_g_per_cm3": 15.08, "volume_Å3_per_atom": 14.73, "magnetic_order": "none", "formation_energy_with_spin_orbit_eV_per_atom": -0.825, "band_gap_with_spin_orbit_eV": 0.0, "states_at_fermi_level_with_spin_orbit_per_eV_per_atom": 0.29, "dimensions_of_bonding": 3, "is_polar": false, "nearest_neighbours_Å": {"Ir–Si": 2.36, "Ta–Si": 2.63}, "neighbours": {"Ta1": "5 Si (1 at 2.64, 2 at 2.70 and 2 at 2.73 Å), 7 Ir at 2.83 to 3.05 Å and 3 Ta (1 at 3.28, 1 at 3.34 and 1 at 3.43 Å)", "Ta2": "5 Si (1 at 2.66, 2 at 2.68 and 2 at 2.70 Å), 5 Ir (2 at 2.91, 2 at 2.93 and 1 at 2.98 Å) and 5 Ta at 3.18 to 3.45 Å", "Ta3": "5 Si (1 at 2.63, 2 at 2.68 and 2 at 2.74 Å), 6 Ir at 2.86 to 3.11 Å and 4 Ta (2 at 3.18, 1 at 3.34 and 1 at 3.45 Å)", "Ir1": "4 Si (1 at 2.36, 1 at 2.41 and 2 at 2.50 Å), 3 Ir (1 at 2.76 and 2 at 2.79 Å) and 5 Ta (2 at 2.86, 2 at 2.89 and 1 at 2.98 Å) [distorted cuboctahedron]", "Ir2": "4 Si (1 at 2.41, 2 at 2.42 and 1 at 2.49 Å), 2 Ir at 2.82 Å and 6 Ta at 2.83 to 2.98 Å [distorted cuboctahedron]", "Ir3": "4 Si (1 at 2.37, 1 at 2.41 and 2 at 2.47 Å), 1 Ir at 2.76 Å and 7 Ta at 2.91 to 3.11 Å", "Si1": "5 Ir (1 at 2.41, 2 at 2.47 and 2 at 2.50 Å) and 4 Ta (1 at 2.63, 1 at 2.64 and 2 at 2.68 Å)", "Si2": "3 Ir (1 at 2.36, 1 at 2.37 and 1 at 2.41 Å) and 6 Ta (4 at 2.70 and 2 at 2.74 Å)", "Si3": "4 Ir (1 at 2.41, 2 at 2.42 and 1 at 2.49 Å) and 5 Ta (1 at 2.66, 2 at 2.68 and 2 at 2.73 Å)"}, "shortest_distances_of_other_pairs_Å": {"Si–Si": 3.59}, "lowest_mixture_of_other_formulas": [{"formula": "Ta5Si3", "space_group": "I4/mcm", "share_of_atoms": 0.444, "formation_energy_eV_per_atom": -0.669, "structure_is_from": "the Materials Project"}, {"formula": "IrSi", "space_group": "Pnma", "share_of_atoms": 0.333, "formation_energy_eV_per_atom": -0.731, "structure_is_from": "the Materials Project"}, {"formula": "TaIr3", "space_group": "Pm-3m", "share_of_atoms": 0.222, "formation_energy_eV_per_atom": -0.751, "structure_is_from": "the Materials Project"}], "energy_above_that_mixture_meV_per_atom": -125}, "measured": ["Measured on TaSiIr (Pnma): volume 14.64 Å³/atom (diffraction)."], "notes_on_the_results": {"notes": ["The crystal lies 47 meV per atom above another structure of this formula, a measured one (COD 7222613) in space group Pnma. That structure has a formation energy of −0.880 eV per atom and 14.7 Å³ per atom, and is listed with 12 atoms in its primitive cell. On its own mesh of k-points, that structure's gap is zero in r²SCAN.", "No lower state came from starting with parallel spins."]}, "run_times": {"relaxation_and_ground_state": ["The learned potential PET-MAD, first guess at the structure, which DFT may not use (18 atoms): 12 s on 4 vCPUs (AMD EPYC).", "r²SCAN single point (18 atoms, 36 k-points, spin-polarised): 20 s on 4 vCPUs (Intel Xeon).", "r²SCAN single point, 4 runs (18 atoms): from 10 s (120 k-points, light settings) to 30 s (336 k-points) on 16 vCPUs (Intel Xeon), summing to 69 s.", "r²SCAN relaxation (18 atoms, 150 k-points, 6 steps): 23 s on 16 vCPUs (Intel Xeon).", "r²SCAN single point with band energies (18 atoms, 180 k-points, bands at 244 k-points): 35 s on 16 vCPUs (Intel Xeon).", "r²SCAN single point with density of states (18 atoms, 72 k-points, 576-point k-mesh for the density of states): 14 s on 16 vCPUs (AMD EPYC).", "r²SCAN+SOC single point with density of states (18 atoms, 72 k-points, 576-point k-mesh for the density of states): 51 s on 16 vCPUs (Intel Xeon).", "Together these used 53 vCPU-minutes."]}}